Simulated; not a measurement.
{"formula": "TiMn5Al4", "space_group": "P4/mmm", "property": "orbital make-up of the electronic states", "method": {"name": "r²SCAN, with Löwdin's projections of the states", "program": "our DFT code", "known_error": "In our tests on 61 crystals, our DFT code and VASP agreed within 0.05 eV on a centre and 1 point on a share nine times in ten, but another choice of orbitals often changes a share by 10 to 60% of itself, and typically moves a centre by 0.1 eV, or by 0.3 for an early metal's d and 0.7 for a metal's p."}, "notes": ["Our DFT code projects the states on free atoms' orbitals, made orthogonal by Löwdin's method, and our own script averages over energy, so counts and shares are approximate.", "A shell's centre is the mean energy of the middle 80% of its filled states, over all its element's atoms, and its marks are the means around their 10% and 90% points. Its count includes its share of the bonds, so a formally empty shell has one too.", "Energies are from the Fermi level, and states are counted down to −12 eV, or −17 for Ti 3d and Al 3p. A shell may have gaps between its marks, so its centre is a mean and needn't be a level. Weight in a distant band can pull a mark far out, and the centre too.", "Densities of states are of both spins, and are converged to about 5%, except beside narrow peaks and in dips. Those at the Fermi level are averaged over about 0.1 eV, so beside a steep edge they take in its tail.", "The rest of the states lies in shells that aren't named, such as most elements' outer s, or in no orbital, as between the atoms. Most metals' empty p shells aren't projected on, so their neighbours' counts and shares take in part of that weight.", "The remaining notes are on the crystal's structure and ground state.", "r²SCAN can give a metal moments that are too large, or that the real one lacks, and can choose the wrong order.", "r²SCAN's large moments on Mn made several metals' volumes over 5% too large in our tests."], "values": {"filled_shells": {"Ti 3d": {"electrons_per_atom": 3.0, "centre_eV": -1.69, "lower_mark_eV": -3.6, "upper_mark_eV": -0.4}, "Mn 3d": {"electrons_per_atom": 5.8, "centre_eV": -2.69, "lower_mark_eV": -4.4, "upper_mark_eV": -0.8}, "Al 3p": {"electrons_per_atom": 2.5, "centre_eV": -3.83, "lower_mark_eV": -7.4, "upper_mark_eV": -1.1}}, "states_at_the_fermi_level_per_eV_per_atom": 0.51, "mean_states_per_eV_per_atom_in_ranges_from_the_fermi_level": {"−1.5 to 0 eV": 0.62, "−0.3 to 0 eV": 0.53, "0 to 0.3 eV": 0.55, "0 to 1.5 eV": 0.79}, "shares_at_the_fermi_level_percent": {"Mn 3d": 57, "Al 3p": 15, "Ti 3d": 12, "the rest": 16}, "states_at_the_fermi_level_per_eV_per_atom_of_its_element": {"Ti 3d": 0.6, "Mn 3d": 0.58, "Al 3p": 0.19}}, "structure": {"cell": {"a": 3.086, "c": 14.836}, "sites": [["Ti", "1a", 0, 0, 0], ["Mn", "1d", 0.5, 0.5, 0.5], ["Mn", "2h", 0.5, 0.5, 0.1007], ["Mn", "2h", 0.5, 0.5, 0.3015], ["Al", "2g", 0, 0, 0.1993], ["Al", "2g", 0, 0, 0.4007]], "relaxed_in": "r²SCAN", "starting_structure": "a calculated one from the Alexandria database"}, "ground_state": {"method": "r²SCAN", "program": "our DFT code", "energy_above_hull_meV_per_atom": 53, "magnetic_order": "ferrimagnetic"}, "notes_on_the_results": {"notes": ["Within 1.5 eV of the Fermi level the density of states, per eV and atom and averaged over about 0.1 eV, is highest (1.23) at +1.20 eV. Within 1.5 eV of the Fermi level it is lowest (0.50) at −0.05 eV."]}, "run_times": {"this_property": ["Our DFT code, r²SCAN single point with density of states (10 atoms, 432 k-points, 2,205-point k-mesh for the density of states, spin-polarised): 29 s on 16 vCPUs (AMD EPYC)."]}}